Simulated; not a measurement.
{"formula": "Ca4Ga3", "space_group": "R-3m", "property": "electric field gradients and quadrupole couplings", "method": {"name": "r²SCAN", "program": "dft", "known_error": "In our tests on 74 crystals, 83 quadrupole couplings of various elements lay typically 10% from the measured ones, and within 25% four times in five, though small ones can be far off."}, "notes": ["The gradients are for atoms at rest. Vzz is the tensor's principal value of largest size. A coupling is the size of eQVzz/h, for the isotope's tabulated quadrupole moment Q (Stone, IAEA, INDC(NDS)-0833, 2021). A site's number counts its element's sites in the structure's order."], "caution": "Some of these results are doubtful; see the notes after them.", "values": {"sites": {"Ca1": {"Vzz_1e21_V_per_m2": -1.16, "asymmetry": 0.0, "isotope": "43Ca", "quadrupole_coupling_size_MHz": 1.15, "highest_NQR_line_MHz": 0.246}, "Ca2": {"Vzz_1e21_V_per_m2": 1.06, "asymmetry": 0.0, "isotope": "43Ca", "quadrupole_coupling_size_MHz": 1.05, "highest_NQR_line_MHz": 0.225}, "Ga1": {"Vzz_1e21_V_per_m2": 0.2, "asymmetry": 0.0, "Vzz_axis": "along c (towards a neighbouring Ca)", "isotope": "69Ga", "quadrupole_coupling_size_MHz": 0.82, "highest_NQR_line_MHz": 0.41}, "Ga2": {"Vzz_1e21_V_per_m2": -0.3, "asymmetry": 0.0, "Vzz_axis": "along c (towards a neighbouring Ca)", "isotope": "69Ga", "quadrupole_coupling_size_MHz": 1.23, "highest_NQR_line_MHz": 0.614}}}, "structure": {"cell": {"a": 5.145, "c": 25.381}, "sites": [["Ca", "6c", 0, 0, 0.1246], ["Ca", "6c", 0, 0, 0.375], ["Ga", "3a", 0, 0, 0], ["Ga", "6c", 0, 0, 0.2516]], "relaxed_in": "r²SCAN", "starting_structure": "a calculated one from the Alexandria database"}, "ground_state": {"method": "r²SCAN", "program": "dft", "energy_above_hull_meV_per_atom": 89, "magnetic_order": "none"}, "notes_on_the_results": {"notes": ["By Löwdin's projections, Ga1's p orbital along the axis of Vzz holds 0.74 electrons, and the two across it 0.73 each on average; Ga2's p orbital along the axis of Vzz holds 0.91 electrons, and the two across it 0.89 each on average. These counts move charge from anions to cations, so they compare only between sites with like neighbours, and to about 0.03 electron. In our tests an imbalance of under 0.2 electron followed the gradient poorly.", "At Ca1 and Ca2, a coarser mesh of k-points may change the gradient by up to a quarter, or by 0.04 × 10²¹ V/m² where it is small."]}, "run_times": {"this_property": ["r²SCAN single point with electric field gradients, 2 runs (7 atoms): 13 s (1,323 k-points) and 14 s (2,048 k-points) on 16 vCPUs (AMD EPYC).", "r²SCAN single point (7 atoms, 500 k-points): 18 s on 4 vCPUs (AMD EPYC).", "Together these used 8.4 vCPU-minutes."]}}